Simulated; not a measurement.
{"formula": "Ca2NiIr4Ge3", "space_group": "P-4m2", "property": "Bader charges", "method": {"name": "r²SCAN, with Bader's analysis of the density", "program": "our DFT code", "known_error": "In our tests on over 100 crystals, our DFT code's and VASP's mean charges of an element differed by 0.01 e in the median, and by about 0.3 e at most, in perchlorates, where our DFT code's match a calculation with all the electrons."}, "notes": ["Sites are numbered by element in the order of the structure's list, and are given only where an element's atoms differ by 0.05 e or more.", "A Bader charge is not an oxidation state: in a salt it's usually smaller, and in an alloy it also counts how the atoms share the space.", "Our own script averages the atoms' charges, and gives any maximum of the density on a bond between two like atoms of a non-metal or metalloid to those atoms.", "Electrons between the atoms, as in an electride, count as an atom's unless the density has a maximum there.", "The values leave out spin–orbit coupling."], "caution": "The crystal's structure or ground state is in some doubt; see the notes after the results.", "values": {"mean_charges_e": {"Ca": 1.44, "Ni": 0.08, "Ir": -1.01, "Ge": 0.36}, "charges_of_unlike_sites_e": {"Ir1": -0.85, "Ir2": -0.83, "Ir3": -1.18, "Ge1": 0.41, "Ge2": 0.33}, "mean_basin_volumes_Å3": {"Ca": 12.8, "Ni": 13.0, "Ir": 22.8, "Ge": 14.9}}, "structure": {"cell": {"a": 4.148, "c": 10.151}, "sites": [["Ca", "2g", 0, 0.5, 0.2471], ["Ni", "1a", 0, 0, 0], ["Ir", "1c", 0.5, 0.5, 0.5], ["Ir", "1d", 0, 0, 0.5], ["Ir", "2g", 0, 0.5, 0.8708], ["Ge", "1b", 0.5, 0.5, 0], ["Ge", "2g", 0, 0.5, 0.6317]], "relaxed_in": "r²SCAN", "starting_structure": "a calculated one from the Alexandria database"}, "ground_state": {"method": "r²SCAN", "program": "our DFT code", "energy_above_hull_meV_per_atom": 37, "magnetic_order": "ferromagnetic", "kind_of_order_is_decided_in_this_method": false}, "notes_on_the_results": {"notes": ["The remaining notes are on the crystal's structure and ground state.", "The magnetic order is undecided, since the lowest states are too close to rank with confidence. DFT often gives a metal weak moments that the real one lacks, so this one's may not be real."]}, "run_times": {"this_property": ["Our DFT code, r²SCAN single point with Bader charges (10 atoms, 576 k-points, spin-polarised): 68 s on 16 vCPUs (AMD EPYC)."]}}